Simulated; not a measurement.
{"formula": "Ga2AlN3", "space_group": "Imm2", "property": "point defect", "of": {"defect": "interstitial H"}, "method": {"name": "r²SCAN supercell at one k-point, searched from several starting structures in PBEsol, corrected for its size, and set against HSE06's band edges", "program": "VASP 6.6.1, with our DFT code for the band edges and the permittivity, and pydefect 0.10.1 for the correction", "known_error": "Hydrogen's levels were 0.07 eV from measured ones on average in eight semiconductors, though in wide gaps it came out deep where a shallow state is also seen; formation energies were 0.5 eV off for Schottky and Frenkel pairs, nearly all in halides, and a like calculation of neutral oxygen vacancies was 0.8 eV off."}, "notes": ["Charges from +1 to −1 were calculated, in a supercell of 72 atoms whose images lie 9.5 Å apart. There, at one mean-value k-point, away from Γ, VASP relaxed eleven defect structures with PBEsol, and then, with r²SCAN, the best at each charge that the defect held. A relaxation stops, often at its first step in the second functional, once it is predicted to gain under 4 meV more in the first or 8 meV in the second, and that gain is counted. One that runs out of steps may have up to 50 meV left. The size correction (after Kumagai and Oba) uses a static permittivity of 9.2.", "H₂ is taken as no richer than at 1000 K and 1 bar, and all else is at 0 K.", "Only its likeliest places were calculated, so a lower one may have been missed. Only the nearest neighbours are listed, so longer bonds may be left out. HSE06 often makes so wide a gap too narrow, by a few tenths of an eV or, in the widest, by over 2 eV, so levels may lie further from one edge or both than is given, and one just inside the true gap may be missed. The edges' error also passes into the formation energies of charged states, and of those with a shallow or localised carrier.", "The remaining notes are on the crystal's structure and ground state.", "The gap in r²SCAN is typically 20 to 30% too narrow, by our tests."], "values": {"host_band_gap_eV": 3.77, "stable_charges": [1, -1], "transition_levels": [{"charges": "+1/-1", "above_valence_band_eV": 2.79, "below_conduction_band_eV": 0.98}], "formation_energy_with_fermi_level_at_valence_band_top_eV": {"+1": 0.04, "0": 3.68, "-1": 5.62}, "formation_energy_with_fermi_level_in_mid_gap_eV": 1.92, "growth_for_these_energies": {"favours_the_defect": "most", "chemical_potentials_from_elements_at_0_K_eV": {"H": -0.71}, "in_equilibrium_with": ["H₂ gas at 1000 K and 1 bar"]}}, "structure": {"cell": {"a": 3.151, "b": 9.453, "c": 4.451}, "sites": [["Ga", "4d", 0, 0.3341, 0], ["Al", "2a", 0, 0, 0.0011], ["N", "2b", 0, 0.5, 0.7377], ["N", "4d", 0, 0.1627, 0.7565]], "relaxed_in": "r²SCAN", "starting_structure": "a calculated one from the Alexandria database"}, "ground_state": {"method": "r²SCAN", "program": "our DFT code", "energy_above_hull_meV_per_atom": 13, "magnetic_order": "none"}, "notes_on_the_results": {"notes": ["Aligned by the mean electrostatic potential, HSE06's valence-band top lies 0.60 eV below r²SCAN's, and its conduction-band bottom 0.22 eV above r²SCAN's, whose gap is 2.95 eV with the supercell's settings. Unless it is said below, a deep level stays put while those edges move, so its depth changes by that edge's shift.", "The level (+1/−1) takes more than one electron at once (negative U), and there the charge 0 lies 0.85 eV higher.", "At a charge of +1, it has 1 N at 1.05 Å. At a charge of −1, it has 1 Al at 1.76 Å and 3 Ga at 1.83 to 1.89 Å."]}, "run_times": {"this_property": ["Our DFT code, r²SCAN single point (6 atoms, 135 k-points): 6 s on 4 vCPUs (Intel Xeon Platinum 8488C).", "Our DFT code, HSE06 single point (6 atoms, 135 k-points): 12 s on 16 vCPUs (AMD EPYC).", "Our DFT code, r²SCAN single point with band energies (6 atoms, 243 k-points, bands at 4 k-points): 9 s on 4 vCPUs (Intel Xeon Platinum 8175M).", "Our DFT code, r²SCAN DFPT Γ-point phonons, permittivity and Born charges with their ground state (6 atoms, 240 k-points, further k-points of its own for the field's response): 40 s on 4 vCPUs (Intel Xeon 6975P-C).", "pydefect, finite-size charge corrections, 16 runs: 2 to 3 s each on 4 vCPUs (AMD EPYC), summing to 38 s.", "Its runs, timed or not, include those on the perfect crystal, and any on an element, but not those behind its hull of competing phases."]}}